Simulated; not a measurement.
{"formula": "Y2ZnPtO6", "space_group": "P2_1/c", "property": "band gap under pressure", "method": {"name": "r²SCAN, from cells of slightly less and more volume with the shape and atoms relaxed, at 0 K", "program": "dft", "known_error": "In our tests of r²SCAN on nine mostly stiff crystals without moments, the gap's dE/d ln V was on average 1.0 eV from the measured one and its dE/dP 7 meV per GPa, though a soft crystal's error per GPa can be many times that."}, "notes": ["The slopes leave out spin–orbit coupling, which can change them.", "The remaining notes are on the crystal's structure and ground state.", "The gap of an oxide of Zn, Cd, In or tetravalent Sn in r²SCAN is often half the real one."], "structure": {"cell": {"a": 5.311, "b": 5.719, "c": 9.277, "beta": 124.66}, "sites": [["Y", "4e", 0.273, 0.0772, 0.7495], ["Zn", "2a", 0, 0, 0], ["Pt", "2d", 0.5, 0, 0.5], ["O", "4e", 0.1281, 0.0485, 0.2529], ["O", "4e", 0.2481, 0.6895, 0.0599], ["O", "4e", 0.3823, 0.1968, 0.0618]], "relaxed_in": "r²SCAN", "starting_structure": "a guess, made by putting other elements into another crystal's structure, and relaxing or resizing it with learned potentials"}, "values": {"gap_slope_with_pressure_meV_per_GPa": 14.5, "gap_slope_with_log_volume_eV": -2.65, "least_direct_gap_slope_with_log_volume_eV": -2.88, "hydrostatic_bulk_modulus_GPa": 183}, "ground_state": {"method": "r²SCAN", "program": "dft", "energy_above_hull_meV_per_atom": 43, "band_gap_eV": 2.25, "band_gap_with_spin_orbit_eV": 2.2, "magnetic_order": "none"}, "notes_on_the_results": {"notes": ["With 2% less and more volume (steps of 0.02 in ln V), and the shape and atoms relaxed, the pressure changes by +3.84 and −3.48 GPa, which is a bulk modulus of 183 GPa. Each 1% of volume changes a by 0.39%, b by 0.15% and c by 0.46%, and the angles too.", "The r²SCAN gap changes by +52 meV when squeezed and by −54 meV when stretched, so dE/d ln V is −2.65 eV and dE/dP is 14.5 meV per GPa.", "The least direct gap changes by +58 meV when squeezed and by −57 meV when stretched, so its dE/d ln V is −2.88 eV and its dE/dP is 15.8 meV per GPa."]}, "run_times": {"this_property": ["r²SCAN relaxation in a fixed cell, 9 runs (20 atoms, 168 k-points): from 15 s (2 steps) to 21 s (4 steps) on 16 vCPUs (AMD EPYC), summing to 2.7 min.", "r²SCAN single point with band energies, 3 runs (20 atoms): from 8 s (36 k-points, bands at 56 k-points) to 9 s (36 k-points, bands at 69 k-points) on 16 vCPUs (AMD EPYC), summing to 26 s.", "Together these used 50 vCPU-minutes."]}}